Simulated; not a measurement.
{"material": "amorphous Ge₁₉Se₈₁", "family": "infrared chalcogenide glasses", "design": {"base": "Se", "second": "Ge", "second_percent": 19, "third": null, "third_percent": 0, "fourth": null, "fourth_percent": 0}, "nominal_atomic_percent": {"Ge": 19.0, "Se": 81.0}, "method": "One cell of this glass, which learned potentials quenched from the melt and DFT then relaxed. One cell's values scatter about the glass's. The melts were cooled under a load, which was chosen to bring six trial glasses near their measured densities. So fast a quench leaves more disorder than a real glass has, and the composition may really crystallise or unmix. VASP then calculated the cells in r²SCAN+rVV10 at one k-point, without spin. A learned potential proposes how the ions follow a strain or a field, and directions in which it slides are pinned. That can leave one cell's modulus a fifth too high. The moduli are Voigt's averages, an upper bound. Neighbours are counted within 0.4 Å of the sum of their covalent radii but not across four-membered rings, and their means are over the atoms. The mean bond length averages each kind of bond's median. The formation energy is from the elements' crystals and molecules, with no correction. The electrons' responses are plain r²SCAN's. The spectrum is of independent electrons on a finer mesh, with the empty bands raised by HSE06's shift. Tauc's line is fitted where α is 100,000 to 400,000 per cm. The index is at 1550 nm, from that spectrum alone. The index leaves out the defects' absorption, below the Tauc gap or under 0.25 eV in r²SCAN. A nearly gapless cell's index can be a fifth from the others'.", "check_against_measurements": {"summary": "Against measurements on chalcogenide films and glasses, this method's mean error, and its root-mean-square error in a change, were: density 3% low and 4% (32 cases, and 1 with no value); Young's modulus 14% low and 20% (32 cases); index 7% high and 11% (18 cases); dielectric constant κ 4% high and 24% (8 cases, and 2 with no value); Tauc gap 22% low and 29% (27 cases). Over amorphous materials of all sorts, they were 1% high and 2% for 50 bond lengths, and 1% high and 13% for 53 coordination numbers. Between like materials the Tauc gap did no better than predicting no change. There were too few cases to judge dielectric constant κ. No formation energy or thermal conductivity was compared.", "properties": {"density": {"bar": "met", "least_change_taken_as_resolved": "10%"}, "Young's modulus": {"bar": "missed, with an error in a change of 20%, against a bar of 13% and 44% for predicting no change", "least_change_taken_as_resolved": "22%"}, "refractive index": {"bar": "missed, with an error in a change of 11%, against a bar of 3.5% and 22% for predicting no change", "least_change_taken_as_resolved": "13%"}, "mean bond length": {"bar": "missed, with an error in a change of 2.7% among films, against a bar of 2% and 22% for predicting no change", "least_change_taken_as_resolved": "4%"}, "mean coordination number": {"bar": "missed, with an error in a change of 13% (15% among films), against a bar of 10% and 69% for predicting no change", "least_change_taken_as_resolved": "17%"}}, "failed": {"Tauc gap, between like materials": "an error in a change of 29%, against a bar of 9% and 24% for predicting no change"}}, "atoms_in_the_cell": {"Ge": 19, "Se": 81}, "density_g_per_cm3": 4.139, "youngs_modulus_gpa": 11.555, "mean_coordination": 2.38, "mean_bond_length_angstrom": 2.375, "formation_energy_ev_per_atom": -0.077, "bulk_modulus_gpa": 9.512, "shear_modulus_gpa": 4.453, "failures": [], "structure_from_the_learned_potential": {"cubic_cell_side_angstrom": 14.569, "positions_angstrom": {"Ge": [[0.028, 13.81, 11.049], [11.03, 10.687, 8.61], [11.77, 9.354, 11.991], [3.095, 14.544, 1.921], [0.52, 11.604, 2.667], [13.095, 1.642, 12.262], [9.354, 12.948, 7.502], [0.876, 3.785, 5.643], [2.831, 1.369, 7.556], [5.851, 4.973, 5.893], [7.967, 3.119, 10.067], [14.431, 11.549, 13.867], [6.513, 2.184, 12.484], [6.053, 11.749, 7.192], [8.542, 10.959, 0.27], [14.188, 6.622, 12.704], [5.249, 12.152, 0.964], [1.599, 8.226, 9.864], [4.756, 9.872, 9.689]], "Se": [[6.36, 10.889, 13.879], [2.715, 13.794, 8.592], [4.481, 3.191, 5.167], [1.857, 13.348, 3.567], [4.13, 12.059, 5.857], [8.55, 3.388, 12.357], [0.022, 1.932, 2.408], [3.58, 13.457, 14.46], [9.403, 1.735, 4.341], [10.537, 14.315, 4.064], [9.119, 11.767, 9.534], [13.127, 4.051, 5.118], [4.792, 7.975, 11.13], [5.078, 1.622, 6.813], [4.973, 2.899, 14.169], [10.66, 8.741, 7.274], [1.877, 2.868, 9.111], [1.664, 5.171, 3.869], [8.228, 5.069, 8.725], [3.383, 6.64, 9.789], [2.5, 10.25, 9.02], [6.002, 5.512, 8.237], [1.727, 4.751, 7.696], [9.527, 8.816, 2.836], [6.688, 14.399, 12.834], [13.177, 6.266, 8.345], [13.311, 3.231, 0.946], [12.263, 14.236, 11.195], [12.395, 10.304, 14.06], [7.027, 5.268, 1.863], [9.658, 13.057, 0.024], [8.522, 10.926, 2.646], [11.595, 12.313, 6.977], [1.142, 6.94, 5.497], [5.128, 0.429, 3.121], [11.851, 1.875, 14.284], [12.988, 3.607, 10.874], [12.782, 10.511, 10.192], [1.314, 10.382, 0.809], [9.391, 8.825, 14.211], [11.097, 7.192, 8.967], [0.085, 10.296, 4.612], [2.185, 2.108, 1.434], [4.995, 6.91, 4.846], [11.917, 3.42, 6.971], [14.545, 8.148, 8.123], [6.243, 9.504, 7.902], [11.924, 6.941, 12.145], [12.375, 1.038, 7.064], [7.891, 12.253, 5.777], [0.835, 1.014, 12.417], [2.067, 8.964, 4.891], [9.376, 9.406, 11.892], [1.01, 8.453, 12.173], [6.644, 6.159, 14.329], [14.529, 6.661, 0.49], [5.901, 13.282, 9.026], [12.341, 7.043, 3.353], [12.702, 0.384, 4.905], [7.828, 3.07, 1.353], [5.309, 10.585, 4.348], [11.803, 9.316, 3.497], [9.59, 1.475, 9.5], [0.999, 11.783, 11.825], [4.145, 10.53, 2.382], [12.974, 12.531, 2.09], [1.445, 1.482, 5.587], [5.691, 2.523, 10.277], [7.166, 7.874, 4.325], [12.225, 6.56, 1.098], [9.914, 2.973, 2.372], [4.592, 5.145, 13.682], [8.679, 0.653, 7.482], [5.509, 11.815, 10.857], [8.633, 6.674, 5.696], [6.742, 13.669, 2.022], [0.346, 13.779, 8.704], [8.958, 13.905, 12.536], [0.4, 4.633, 11.601], [8.004, 4.507, 5.029], [14.043, 13.669, 0.318]]}}, "structure_relaxed_by_dft": {"cubic_cell_side_angstrom": 14.612, "positions_angstrom": {"Ge": [[0.111, 14.032, 11.207], [11.077, 10.916, 8.671], [11.829, 9.46, 11.986], [3.186, 14.444, 2.107], [0.588, 11.472, 2.66], [13.212, 1.797, 12.408], [9.379, 13.215, 7.583], [1.105, 3.702, 5.558], [3.107, 1.485, 7.6], [6.022, 4.892, 5.915], [8.067, 3.327, 10.147], [14.499, 11.581, 13.895], [6.504, 2.09, 12.428], [6.096, 11.951, 7.3], [8.644, 11.004, 0.337], [14.204, 6.711, 12.634], [5.448, 12.182, 1.086], [1.52, 8.296, 9.896], [4.698, 9.917, 9.578]], "Se": [[6.482, 10.965, 13.961], [2.873, 14.058, 8.83], [4.918, 3.006, 5.004], [1.762, 13.303, 3.638], [4.057, 12.158, 6.127], [8.417, 3.482, 12.52], [0.08, 1.631, 2.521], [3.706, 13.447, 0.037], [9.296, 1.883, 4.223], [10.376, 14.435, 4.054], [9.153, 11.992, 9.598], [13.391, 4.032, 5.062], [4.744, 8.122, 11.146], [5.357, 1.537, 6.784], [4.582, 2.624, 13.772], [10.65, 9.023, 7.293], [2.328, 3.218, 8.998], [1.801, 4.977, 3.632], [7.984, 5.439, 9.003], [3.267, 6.67, 10.03], [2.461, 10.203, 8.825], [5.787, 5.411, 8.26], [1.961, 4.956, 7.402], [9.567, 8.772, 2.769], [6.746, 14.376, 12.923], [13.048, 6.398, 8.287], [13.411, 3.127, 1.277], [12.38, 14.426, 11.305], [12.5, 10.28, 14.095], [6.077, 4.533, 1.979], [9.693, 13.147, 0.099], [8.607, 10.916, 2.726], [11.6, 12.531, 7.005], [0.903, 6.747, 4.997], [5.153, 14.444, 3.512], [11.962, 1.975, 14.43], [13.079, 3.67, 10.894], [12.856, 10.659, 10.212], [1.403, 10.386, 0.734], [9.472, 8.879, 14.247], [11.035, 7.429, 8.965], [0.353, 10.122, 4.636], [2.299, 2.019, 1.71], [5.036, 6.698, 4.671], [12.166, 3.441, 6.935], [14.601, 8.108, 8.068], [6.332, 9.654, 7.888], [11.944, 7.035, 12.059], [12.483, 1.063, 6.973], [7.866, 12.583, 5.85], [0.879, 1.138, 12.677], [2.243, 8.693, 4.828], [9.442, 9.561, 11.936], [0.904, 8.626, 12.184], [6.05, 5.873, 0.118], [14.5, 6.552, 0.374], [6.023, 13.38, 9.224], [12.216, 6.811, 3.191], [12.579, 0.389, 4.768], [7.292, 2.621, 1.244], [5.159, 10.522, 4.676], [11.872, 9.113, 3.401], [9.855, 1.878, 9.421], [1.05, 11.952, 11.865], [4.282, 10.635, 2.551], [13.045, 12.4, 2.152], [1.661, 1.407, 5.696], [5.919, 2.363, 10.14], [7.089, 7.823, 4.141], [12.187, 6.351, 0.92], [9.449, 2.882, 2.09], [4.287, 4.889, 13.398], [8.759, 0.898, 7.569], [5.361, 11.814, 10.876], [8.468, 7.045, 5.862], [6.885, 13.815, 2.044], [0.49, 14.196, 8.884], [9.024, 13.91, 12.603], [0.439, 4.826, 11.402], [8.318, 4.745, 5.378], [14.065, 13.631, 0.41]]}}, "run_times": ["melt and quench on a learned NEP in LAMMPS, and an anneal on PET-MAD-S 1.6, 6 runs (100 atoms): 662 to 1,177 s each on 4 vCPUs (AMD EPYC, Intel Xeon).", "r²SCAN+rVV10 relaxation in VASP, 6 runs (100 atoms): 343 to 1,573 s each on 16 vCPUs (AMD EPYC, Intel Xeon).", "r²SCAN response to a field in VASP, 4 runs (100 atoms): 1,077 to 2,618 s each on 16 vCPUs (AMD EPYC, Intel Xeon).", "r²SCAN+rVV10 force constants in VASP, 4 runs (100 atoms): 422 to 824 s each on 16 vCPUs (AMD EPYC, Intel Xeon).", "r²SCAN+rVV10 elastic constants in VASP, 6 runs (100 atoms): 700 to 1,347 s each on 16 vCPUs (AMD EPYC, Intel Xeon).", "HSE06 levels in VASP, 4 runs (100 atoms): 149 to 388 s each on 16 vCPUs (AMD EPYC, Intel Xeon).", "r²SCAN optical spectrum in VASP, 4 runs (100 atoms): 370 to 726 s each on 16 vCPUs (AMD EPYC, Intel Xeon)."]}